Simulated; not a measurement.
{"formula": "AgInTe2", "space_group": "P-4m2", "property": "Pockels effect", "method": {"name": "r²SCAN perturbation theory for χ⁽²⁾, the Raman tensors and the Born charges, and r²SCAN+rVV10 finite displacements for the vibrations at Γ, in a clamped cell at 0 K and at low optical frequency", "program": "The DFT code, with our own scripts for combining those by Veithen, Gonze and Ghosez's formula", "known_error": "The error of these figures isn't known, since our tests against measurement counted no such run."}, "notes": ["If spin–orbit coupling, which this response leaves out, makes the real gap narrower than r²SCAN's is without it, the electrons' response is probably larger, and if it closes or inverts the gap these values don't hold.", "The remaining notes are on the crystal's structure and ground state.", "The ground state's two gaps alone don't show whether spin–orbit coupling has inverted the bands.", "r²SCAN+rVV10 puts Cu's and Ag's filled d levels too high, so such a compound's gap is typically 0.6 to 1.1 eV too narrow, and can close.", "With spin–orbit coupling a gap in r²SCAN+rVV10 is usually too narrow, unless the bands are inverted, so it needn't be nearer the real one than the gap without."], "caution": "Some of these results are doubtful; see the notes after them.", "values": {"largest_r_pm_per_V": null, "largest_n3r_pm_per_V": null, "largest_n3r_over_the_permittivity_along_the_field_pm_per_V": null}, "structure": {"cell": {"a": 4.518, "c": 6.544}, "sites": [["Ag", "1a", 0, 0, 0], ["In", "1c", 0.5, 0.5, 0.5], ["Te", "2g", 0, 0.5, 0.2431]], "relaxed_in": "r²SCAN+rVV10", "starting_structure": "a calculated one from the Alexandria database"}, "ground_state": {"method": "r²SCAN+rVV10", "program": "dft", "energy_above_hull_meV_per_atom": 10, "magnetic_order": "none"}, "notes_on_the_results": {"notes": ["This run failed a check, so its figures are only in these notes, as calculated, and aren't given as values. In r²SCAN+rVV10 the gap is only 0.26 eV, under our limit of 0.3 eV, below which a response of third order may be far off. In r²SCAN+rVV10 the least direct gap is only 0.26 eV, under our limit of 0.7 eV, below which a response of third order depends strongly on the gap, and may not be converged. In r²SCAN+rVV10 the least direct gap is only 0.26 eV, under our limit of 0.3 eV, below which the response to a field may not be converged.", "The electrons' response keeps r²SCAN's own gap, which is about 0.3 eV on its k-mesh, though a mesh can miss the band edges. The cell is clamped, as above its acoustic resonances, so the part that a piezoelectric strain adds is left out.", "r in pm/V, with its electrons' and its ions' parts in brackets, and x, y and z along a, b and c: r₁₃ = +11.7 (+11.2, +0.53), r₅₁ = +10.9 (+11.2, −0.29), and symmetry gives the rest.", "The largest coefficient for any polarisation of the light and direction of the field is 12.9 pm/V, for light polarised at θ = 57° from z and φ = 0° from x, and a field at θ = 51° from z and φ = 0° from x. The clamped permittivity along that field is 12.8.", "Of that coefficient, taken as positive, the electrons give +12.9 pm/V and the ions +0.03. The ions' largest parts come from the vibrations at 157 cm⁻¹ (−1.16 pm/V, with its kinetic energy 53% on Te and 46% on In) and 133 cm⁻¹ (+1.01 pm/V, with 53% on Te and 44% on Ag).", "The electrons' refractive index n at low frequency is 3.237 for light polarised across c and 3.233 along it. A field E changes the refractive index n by −n³rE/2.", "The product n³r reaches 438 pm/V, for about the same light and field as r.", "The ratio of n³r to the clamped permittivity along the field reaches 34.4 pm/V, for light polarised at θ = 60° from z and φ = 0° from x, and a field at θ = 41° from z and φ = 0° from x. There n is 3.236, the clamped permittivity is 12.6, and r is 12.8 pm/V, of which the electrons give +12.7 pm/V and the ions +0.14. The ions' largest parts come from the vibrations at 157 cm⁻¹ (−0.93 pm/V, with its kinetic energy 53% on Te and 46% on In) and 133 cm⁻¹ (+0.81 pm/V, with 53% on Te and 44% on Ag).", "The remaining notes are on the crystal's structure and ground state.", "The crystal lies 10 meV per atom above another structure of this formula, a measured one (COD 1509412) in space group I-42d."]}, "run_times": {"this_property": ["r²SCAN DFPT Raman tensors and χ⁽²⁾ with their ground state (4 atoms, 100 k-points, 1,521-point k-mesh for the density and further k-points of its own for the field's response): 5.2 min on 16 vCPUs (AMD EPYC).", "r²SCAN+rVV10 finite-difference Γ-point phonons with their ground state (4 atoms, 256 k-points): 26 s on 16 vCPUs (AMD EPYC).", "r²SCAN DFPT permittivity and Born charges with their ground state (4 atoms, 256 k-points, 1,372-point k-mesh for the density and further k-points of its own for the field's response): 90 s on 4 vCPUs (AMD EPYC).", "Together these used 96 vCPU-minutes."]}}